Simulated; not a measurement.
{"formula": "GaAl2P3", "space_group": "Cc", "property": "point defect", "of": {"defect": "P vacancy", "site": ["P", "4a", 0.3749, 0.4168, 0.1252]}, "method": {"name": "HSE06 supercell at one k-point, with the atoms held where r²SCAN left them after a search in PBEsol, and corrected for its size", "program": "VASP 6.6.1, with our DFT code for the band gap and the permittivities, and pydefect 0.10.1 for the correction", "known_error": "Seven anion vacancies' levels were 0.5 eV from measured ones on average."}, "notes": ["Charges from +3 to −3 were calculated, in a supercell of 48 atoms whose images lie 10.2 Å apart. There, at one mean-value k-point, away from Γ, VASP relaxed 21 defect structures with PBEsol, and then, with r²SCAN, the best at each charge that the defect held. A relaxation stops, often at its first step in the second functional, once it is predicted to gain under 4 meV more in the first or 8 meV in the second, and that gain is counted. One that runs out of steps may have up to 50 meV left. The size correction (after Kumagai and Oba) uses a static permittivity of 10.1. Of three sites it is on the one that is lowest at a charge of +3, by 0.22 and 0.23 eV in PBEsol. Its other charges were started only there, and on another site its levels may differ.", "The remaining notes are on the crystal's structure and ground state.", "The gap in r²SCAN is typically 20 to 30% too narrow, by our tests."], "structure": {"cell": {"a": 6.702, "b": 11.606, "c": 6.701, "beta": 109.48}, "sites": [["Ga", "4a", 0, 0.083, 0], ["Al", "4a", 0.0002, 0.2499, 0.5001], ["Al", "4a", 0.4996, 0.0834, 0.5], ["P", "4a", 0.3749, 0.4168, 0.1252], ["P", "4a", 0.3752, 0.2503, 0.6251], ["P", "4a", 0.3749, 0.0834, 0.125]], "relaxed_in": "r²SCAN", "starting_structure": "a calculated one from the Alexandria database"}, "values": {"host_band_gap_eV": 2.29, "stable_charges": [3, 1, -1], "further_charges_may_be_stable": true, "transition_levels": [{"charges": "+3/+1", "above_valence_band_eV": 0.4, "below_conduction_band_eV": 1.89}, {"charges": "+1/-1", "above_valence_band_eV": 1.46, "below_conduction_band_eV": 0.83}]}, "ground_state": {"method": "r²SCAN", "program": "our DFT code", "energy_above_hull_meV_per_atom": 3, "magnetic_order": "none"}, "notes_on_the_results": {"notes": ["VASP then ran HSE06 on seven of the defect's structures and on the perfect cell, with the atoms held. Those are the states that were stable in r²SCAN or might become so, and the hybrid hasn't tested any other charge. The valence-band top is the perfect cell's highest level, moved by r²SCAN's step from its k-point to the true top, and the gap of 2.3 eV is HSE06's by our DFT code.", "As the Fermi level rises through the gap, the defect's charge goes from +3 to +1, then −1. (+3/+1) lies 0.40 eV above the valence-band top and 1.89 eV below the conduction-band bottom. It takes more than one electron at once, but there the charge +2 lies 0.10 eV higher, so near that a negative U isn't shown. (+1/−1) lies 1.46 eV above the valence-band top and 0.83 eV below the conduction-band bottom. It takes more than one electron at once, but there the charge 0 lies 0.02 eV higher, so near that a negative U isn't shown.", "Counting from the valence-band top, the study from r²SCAN's energies, in the same gap, has (+3/+1) at 0.38 eV; (+1/0) at 1.43 eV; (0/−1) at 1.53 eV.", "At a charge of +3, its 2 nearest Ga (at first 2.37 Å away) move about 0.55 Å outwards, and its 2 nearest Al (at first 2.37 Å away) move about 0.55 Å outwards. At a charge of +1, its 2 nearest Ga (at first 2.37 Å away) move by up to 0.4 Å outwards and 0.3 Å inwards, and its 2 nearest Al (at first 2.37 Å away) move about 0.1 Å inwards. At a charge of −1, its 2 nearest Ga (at first 2.37 Å away) move about 0.3 Å inwards, and its 2 nearest Al (at first 2.37 Å away) move about 0.3 Å inwards."]}, "run_times": {"this_property": ["Our DFT code, r²SCAN single point (12 atoms, 36 k-points): 8 s on 4 vCPUs (AMD EPYC).", "Our DFT code, HSE06 single point with band energies (12 atoms, 36 k-points, bands at 2 k-points): 63 s on 16 vCPUs (AMD EPYC).", "Our DFT code, r²SCAN single point with band energies (12 atoms, 84 k-points, bands at 4 k-points): 11 s on 4 vCPUs (AMD EPYC).", "Our DFT code, r²SCAN DFPT Γ-point phonons, permittivity and Born charges with their ground state (12 atoms, 4×4×4 k-mesh, 6×6×6 k-mesh for the density and further k-points of its own for the field's response): 83 s on 16 vCPUs (AMD EPYC).", "pydefect, finite-size charge corrections, 30 runs: 2 to 3 s each on 4 vCPUs, summing to 65 s.", "Its runs, timed or not, include those on the perfect crystal, and the semilocal search for the defect's structures."]}}